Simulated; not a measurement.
{"formula": "Cs2PbO3", "space_group": "Cmcm", "property": "orbital make-up of the electronic states", "method": {"name": "r²SCAN, with Löwdin's projections of the states", "program": "our DFT code", "known_error": "In our tests on 61 crystals, our DFT code and VASP agreed within 0.05 eV on a centre and 1 point on a share nine times in ten, but another choice of orbitals often changes a share by 10 to 60% of itself, and typically moves a centre by 0.1 eV, or by 0.3 for an early metal's d and 0.7 for a metal's p."}, "notes": ["Our DFT code projects the states on free atoms' orbitals, made orthogonal by Löwdin's method, and our own script averages over energy, so counts and shares are approximate.", "A shell's centre is the mean energy of the middle 80% of its filled states, over all its element's atoms, and its marks are the means around their 10% and 90% points. Its count includes its share of the bonds, so a formally empty shell has one too.", "What a shell has below the lowest energy that is counted, as in the 2s bands of N, O and F, is left out, so its count can be short.", "Energies are from the valence-band top, and states are counted down to −12 eV, or −17 for Cs 5p and Pb 6s. A shell may have gaps between its marks, so its centre is a mean and needn't be a level. Weight in a distant band can pull a mark far out, and the centre too.", "The shares of the highest filled and the lowest empty state are means over any states that are degenerate with them. Those within 0.3 eV can differ, since a flatter band nearby can outweigh that state.", "The rest of the states lies in shells that aren't named, such as most elements' outer s, or in no orbital, as between the atoms. At the lowest empty state it is so large that the named shells are a poor description. Most metals' empty p shells aren't projected on, so their neighbours' counts and shares take in part of that weight.", "The empty d shell of Cs isn't projected on, so the other atoms' shares take in part of that weight.", "These states are calculated without spin–orbit coupling, which would split Cs 5p and Pb 6p.", "The remaining notes are on the crystal's structure and ground state.", "The gap in r²SCAN is typically 20 to 30% too narrow, by our tests."], "values": {"filled_shells": {"Cs 5p": {"electrons_per_atom": 5.9, "centre_eV": -7.17, "lower_mark_eV": -7.8, "upper_mark_eV": -6.5}, "Pb 6s": {"electrons_per_atom": 1.0, "centre_eV": -6.14, "lower_mark_eV": -7.4, "upper_mark_eV": -5.5}, "Pb 6p": {"electrons_per_atom": 1.0, "centre_eV": -2.3, "lower_mark_eV": -4.4, "upper_mark_eV": -1.2}, "O 2p": {"electrons_per_atom": 5.0, "centre_eV": -1.01, "lower_mark_eV": -3.7, "upper_mark_eV": -0.1}}, "shares_within_0.3_eV_of_the_valence_band_top_percent": {"O 2p": 94, "Pb 6p": 1, "the rest": 5}, "shares_within_0.3_eV_of_the_conduction_band_bottom_percent": {"O 2p": 44, "Pb 6s": 19, "Pb 6p": 1, "the rest": 35}, "shares_of_the_highest_filled_state_percent": {"O 2p": 97, "Pb 6p": 1, "the rest": 3}, "shares_of_the_lowest_empty_state_percent": {"O 2p": 41, "Pb 6s": 17, "Pb 6p": 1, "the rest": 42}}, "structure": {"cell": {"a": 11.381, "b": 7.843, "c": 6.087}, "sites": [["Cs", "8g", 0.1627, 0.1459, 0.25], ["Pb", "4c", 0, 0.5889, 0.25], ["O", "4c", 0, 0.849, 0.25], ["O", "8e", 0.3757, 0, 0]], "relaxed_in": "r²SCAN", "starting_structure": "a calculated one from the Materials Project"}, "ground_state": {"method": "r²SCAN", "program": "our DFT code", "energy_above_hull_meV_per_atom": 0, "magnetic_order": "none"}, "notes_on_the_results": {"notes": ["The highest energy at which Cs 5p holds most of the states is −6.50 eV, with no empty range between that and the next filled states."]}, "run_times": {"this_property": ["Our DFT code, r²SCAN single point with density of states (12 atoms, 4×4×4 k-mesh, 9×9×9 k-mesh for the density of states): 27 s on 16 vCPUs (AMD EPYC)."]}}